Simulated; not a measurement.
{"formula": "Y2BiO2", "space_group": "I4/mmm", "property": "relaxed structure and formation energy", "method": {"name": "r²SCAN", "program": "dft", "known_error": "On oxides and halides in our tests, it missed measured formation enthalpies by 0.07 eV per atom and volumes by 1% on average."}, "notes": ["A learned potential took the relaxation's first steps, and DFT finished it. No distortion of lower symmetry was looked for, except any that an order of spins or orbitals brings, so the crystal may be unstable against one.", "The values with spin–orbit coupling rest on a further run, with no atom moved. All the others leave it out.", "The hull is built from a list of measured and predicted phases of these elements, in the same method. Most of those were relaxed by a learned potential and then loosely by DFT, which in a few left the potential's cell as it was.", "In our tests the cohesive energies of 22 transition metals missed by 0.4 eV per atom on average, and a compound carries its elements' errors in proportion.", "Without spin–orbit coupling, which lowers free atoms of Tl, Pb, Bi and Po, the cohesive energy is too high.", "The states at the Fermi level are averaged over about 0.1 eV.", "The formation energy is relative to hcp Y (ferromagnetic in r²SCAN, unlike the real metal; the moments lower it by about 40 meV per atom), rhombohedral Bi and O₂ molecules.", "Our list of phases has no other structure of this formula, so none was compared."], "values": {"formation_energy_eV_per_atom": -2.944, "energy_above_hull_meV_per_atom": 0, "cohesive_energy_eV_per_atom": 6.18, "band_gap_eV": 0.0, "states_at_fermi_level_per_eV_per_atom": 0.12, "unenhanced_sommerfeld_coefficient_mJ_per_K2_per_mol_of_atoms": 0.28, "density_g_per_cm3": 6.89, "volume_Å3_per_atom": 20.19, "magnetic_order": "none", "formation_energy_with_spin_orbit_eV_per_atom": -2.941, "band_gap_with_spin_orbit_eV": 0.0, "states_at_fermi_level_with_spin_orbit_per_eV_per_atom": 0.13, "dimensions_of_bonding": 3, "is_polar": false, "nearest_neighbours_Å": {"Y–O": 2.22, "Y–Bi": 3.56}, "neighbours": {"Y": "4 O at 2.22 Å, 4 Y at 3.51 Å and 4 Bi at 3.56 Å", "Bi": "8 Y at 3.56 Å", "O": "4 Y at 2.22 Å"}, "shortest_distances_of_other_pairs_Å": {"Bi–Bi": 3.87}, "lowest_mixture_of_other_formulas": [{"formula": "Y2O3", "space_group": "Ia-3", "share_of_atoms": 0.667, "formation_energy_eV_per_atom": -3.871, "structure_is_from": "the Materials Project"}, {"formula": "YBi", "space_group": "Fm-3m", "share_of_atoms": 0.267, "formation_energy_eV_per_atom": -1.128, "structure_is_from": "the Materials Project"}, {"formula": "Bi", "share_of_atoms": 0.067}], "energy_above_that_mixture_meV_per_atom": -62}, "measured": ["Measured: Sommerfeld coefficient 0.542 mJ/(K²·mol of atoms) (polycrystal, nominal x = 1.6 sample, normal state at 1000 Oe, specific heat).", "Measured: band gap 0 eV (a metal, no gap)."], "structure": {"cell": {"a": 3.869, "c": 13.49}, "sites": [["Y", "4e", 0, 0, 0.3314], ["Bi", "2a", 0, 0, 0], ["O", "4d", 0, 0.5, 0.25]], "relaxed_in": "r²SCAN", "before_relaxation": {"source": "a calculated one from the Materials Project", "space_group": "I4/mmm", "cell": {"a": 3.871, "c": 13.473}, "sites": [["Y", "4e", 0, 0, 0.3316], ["Bi", "2a", 0, 0, 0], ["O", "4d", 0, 0.5, 0.25]]}}, "notes_on_the_results": {"notes": ["The relaxed crystal is itself among the listed phases, one from the Materials Project, and the Materials Project or the COD lists a sample in its space group.", "No lower state came from starting with parallel spins."]}, "run_times": {"relaxation_and_ground_state": ["r²SCAN single point, 5 runs (5 atoms): from 3 s (400 k-points, light settings) to 9 s (400 k-points, spin-polarised, light settings) on 4 vCPUs, summing to 32 s.", "r²SCAN relaxation (5 atoms, 400 k-points, 6 steps): 13 s on 4 vCPUs (AMD EPYC).", "r²SCAN single point with band energies (5 atoms, 400 k-points, bands at 210 k-points): 6 s on 4 vCPUs (AMD EPYC).", "r²SCAN single point with density of states (5 atoms, 243 k-points, 1,944-point k-mesh for the density of states): 9 s on 4 vCPUs (AMD EPYC).", "r²SCAN+SOC single point with density of states (5 atoms, 243 k-points, 1,944-point k-mesh for the density of states): 20 s on 16 vCPUs (AMD EPYC).", "Together these used 9.3 vCPU-minutes."]}}